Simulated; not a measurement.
{"step": "Al(iPr-amd)I2* → AlI2* + iPr-amd*", "abbreviations": {"iPr-amd": "N,N'-diisopropylacetamidinate, C8H17N2"}, "face": "CoAl(110)", "about": "Part of a network of reactions for the thermal atomic layer deposition of CoAl on itself. The slab was cut from the crystal at rev-vdW-DF2's lattice (a = 2.839 Å), and is 6.2 Å thick, with its lowest 50% of atoms held and Al and Co outermost. It's the face that NiAl and RhAl have lowest in rev-vdW-DF2, and its surface energy is 5% above that of CoAl's own lowest, (210), at the middle of the film's range of chemical potentials. In rev-vdW-DF2's tests of this slab with Cl, CO and an adatom, a finer k-mesh than the energies' moved an energy of adsorption by up to 0.02 eV (0.8%), a wider cell (where the site was the same) by 0.006 eV (0.3%), and more held layers by 0.04 eV (1.9%), where the percentages are of those energies' mean size. The clean slab has no moment in rev-vdW-DF2, but r²SCAN+rVV10 has a magnetic state that is 41 meV an atom lower, which isn't used.", "method": "Plane-wave PAW DFT in our DFT code. rev-vdW-DF2 made the structures and vibrations, from starts that learned potentials proposed, and r²SCAN+rVV10, optB88-vdW and RPBE are single points on those structures. optB88-vdW is close kin to rev-vdW-DF2, so their agreement shows little, and RPBE has no dispersion, so it binds large fragments too weakly. A star marks what is adsorbed. Each fragment is alone in its cell on a clean face, where a film that grows is crowded and rough. Energies are electronic, with no zero-point energy unless they say so. The slab is Al56Co56, with its lowest 56 atoms held, in a cell of 1.60 nm² by 27.5 Å, with a dipole correction. Its k-mesh is 2×2 shifted for structures and 2×2 shifted for energies, which are extrapolated from a Gaussian smearing of 0.2 eV. Each energy had a search for lower electronic states. rev-vdW-DF2's also tested for a magnet, and the other methods have spin only where it found one. Wavenumbers are with the slab held still, so by the reduced mass the stretch of a bond to one of its atoms is too low, by up to about half where that atom is much the lighter. Reactants and products are each at their lowest found, and apart, from runs that aren't among those timed here. Free molecules and solids were relaxed in rev-vdW-DF2 too, in cells and meshes of their own, and each method has one cutoff for them and the slab. Atoms count as bonded within 1.22 times the sum of their covalent radii plus 0.1 Å, and hollows of different stacking aren't told apart.", "search": "The learned potential PET-MAD began 64 scans, and refined the lowest. Another learned potential climbed from 32 copies of the lowest tops. DFT tried 3 of the lowest paths, and a lower one may exist. Moves between sites and conformers are taken to be faster than the step. One calculator jumped between all these structures, which is the likely cause of any warning on its trajectory's energy.", "known_errors": ["Against 15 barriers of small molecules on Ru, Rh, Ir and NiAl, derived from measurements (three are those of functionals that match molecular beams, one of them RPBE), the mean absolute error was 0.41 eV (46% of the mean size) in rev-vdW-DF2, 0.50 (55%) in r²SCAN+rVV10, 0.35 (39%) in optB88-vdW and 0.16 (18%) in RPBE. On average rev-vdW-DF2 put the 7 from the gas 0.56 eV (77%) too low, the 5 splittings on the surface 0.29 eV (31%) too low and the 3 recombinations 0.28 eV (22%) too high. In rev-vdW-DF2, 29 differences between them of over 0.2 eV (0.87 on average) were 58% off, and 86% had the right sign. So rev-vdW-DF2 missed our pass mark (0.2 eV and 25%, with differences under 50% off and 85% right in sign). RPBE met it. Trends between faces are barely tested. No measured case had a halogen, a precursor or a large ligand, or was on Mo or a silicide.", "In all 26 whole reactions that were checked against tabulated enthalpies (of metal halides, carbonyls and RuO₄), all four methods put the way from the gaseous precursor to the film too far uphill, by a mean 1.6 to 1.9 eV a molecule (47% to 57% of the mean size). Their spread doesn't show this error, and how it's shared among the steps is unknown.", "A random 162 steps were searched again on PET-MAD alone, about three times as hard and from another seed. In rev-vdW-DF2 its top was over 0.1 eV lower (about 14% of a typical barrier) in 24, and that much higher in 11. Only 10 of the lower ones were converged saddles that lead to the products, and those were at most 0.5 eV lower.", "As a test of the program alone, VASP made r²SCAN+rVV10 single points on the same structures for 1099 steps of smaller fragments without spin. Its barriers differed from our DFT code's by a mean 0.004 eV (0.6% of their mean size), and by at most 0.03."], "outcome": "On the lowest proposed path DFT couldn't converge this step's saddle, so the barrier is only an estimate, which may be too high or too low. The top is no stationary point: DFT relaxed it with its reacting coordinates held where PET-MAD's path was highest, and with springs on any other bond within the adsorbate that was about to part. Its distances from the slab were held too, as a first relaxation slid away from that point or was otherwise unsound. ", "reaction_energy_eV": {"rev-vdW-DF2": 0.88, "r²SCAN+rVV10": 0.82, "optB88-vdW": 0.95, "RPBE": 1.54, "range": "0.72 eV, 69% of their mean size (0.13 eV without RPBE)", "signs": "agree"}, "in_rev-vdW-DF2": {"apart": {"Al(iPr-amd)I2*": "Al to 2 Al and 2 Co; I to 2 Al and 2 Co (×2)", "AlI2*": "Al to 2 Al and 2 Co; I to 2 Al and 2 Co", "iPr-amd*": "C to 1 Co; N to 1 Al and 1 Co (×2)"}, "at_the_top": {"bonds_to_the_slab_Å": {"Al1–Co(s)": [2.32, 2.33], "Al1–Al(s)": [2.55, 2.9], "N18–Al(s)": [1.99], "H20–Co(s)": [1.72], "I29–Co(s)": [2.52, 2.6], "I29–Al(s)": [2.82, 3.23], "I30–Co(s)": [2.59, 2.75], "I30–Al(s)": [3.07, 3.18]}, "own_bonds_Å": {"C2–C6": 1.52, "C6–N7": 1.3, "N7–C8": 1.47, "C8–C10": 1.53, "C8–C14": 1.54, "C6–N18": 1.38, "N18–C19": 1.48, "C19–H20": 1.14, "C19–C21": 1.53, "C19–C25": 1.52, "Al1–I29": 3.13, "Al1–I30": 3.03}, "bader_charge_e": -0.67, "bader_charges_e": {"Al1": 0.88, "C2": 0.01, "C6": 1.02, "N7": -1.18, "C8": 0.36, "C10": 0.02, "C14": 0.01, "N18": -1.29, "C19": 0.34, "C21": -0.01, "C25": 0.02, "I29": -0.38, "I30": -0.4}, "work_function_eV": {"clean": 5.01, "with_it": 3.86}, "d_band_centre_of_the_bonded_atoms_when_clean_eV": -0.72, "largest_move_of_a_slab_atom_Å": 0.6}}, "notes": ["Whatever has over nine atoms other than H is in a wider cell than the rest. Each energy is taken against its own cell's clean slab.", "Past the top further bonds part, to give AlI* + iPr-amd* + I*, so the path doesn't end at the equation's products, and any backward rate follows only from detailed balance.", "No barrier was sought between the gas and its adsorbed state."], "doubts": ["Some of these results are doubtful; see the notes after them."], "notes_on_the_results": {"doubts": ["AlI2* is 0.52 eV higher in rev-vdW-DF2 in the lowest pose found with no bond past the usual limit."]}, "run_times": ["a search for a fragment's poses with the learned potential PET-MAD (142 atoms): 2,937 s on 16 vCPUs (Intel Xeon).", "a search for a step's saddles with the learned potential PET-MAD (142 atoms): 8,286 s on 16 vCPUs (Intel Xeon).", "rev-vdW-DF2 search for a saddle and its ends in our DFT code, with the learned potential PET-MAD choosing the steps (142 atoms): 13,745 s on 16 vCPUs (Intel Xeon).", "rev-vdW-DF2 relaxation of a slab in our DFT code (112 atoms): 90 s on 16 vCPUs (AMD EPYC).", "rev-vdW-DF2 single point on a slab in our DFT code, with a search for lower electronic states, 3 runs (112 to 142 atoms): 52 to 2,921 s each on 16 vCPUs (AMD EPYC, Intel Xeon).", "r²SCAN+rVV10 single point on a slab in our DFT code, with a search for lower electronic states, 2 runs (112 to 142 atoms): 187 to 224 s each on 16 vCPUs (AMD EPYC).", "optB88-vdW single point on a slab in our DFT code, with a search for lower electronic states, 2 runs (112 to 142 atoms): 51 to 134 s each on 16 vCPUs (AMD EPYC, Intel Xeon).", "RPBE single point on a slab in our DFT code, with a search for lower electronic states, 2 runs (112 to 142 atoms): 48 to 74 s each on 16 vCPUs (AMD EPYC, Intel Xeon).", "searches for saddles and their ends with a learned potential, and not DFT (142 atoms): 83 s on one shared H100.", "rev-vdW-DF2 relaxation of a held top in our DFT code, with the learned potential PET-MAD choosing the steps (142 atoms): 134 s on 16 vCPUs (Intel Xeon).", "rev-vdW-DF2 force constants of an adsorbate by finite differences in our DFT code, 5 runs (142 atoms): 1,531 to 5,844 s each on 16 vCPUs (Intel Xeon)."]}